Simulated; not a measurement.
{"fragment": "Hacac", "formula": "C5H8O2", "abbreviations": {"Hacac": "acetylacetone (enol), C5H8O2"}, "face": "Ir(111)", "about": "Part of a network of reactions for the thermal atomic layer deposition of Ir on itself. The slab was cut from the crystal at rev-vdW-DF2's lattice (a = 3.859 Å), and is 11.1 Å thick, with its lowest 67% of atoms held. In rev-vdW-DF2's tests of this slab with Cl, CO and an adatom, a finer k-mesh than the energies' moved an energy of adsorption by up to 0.02 eV (1.0%), a wider cell (where the site was the same) by 0.05 eV (2.3%), and more held layers by 0.06 eV (2.9%), where the percentages are of those energies' mean size.", "method": "Plane-wave PAW DFT. rev-vdW-DF2 made the structures and vibrations, from starts that learned potentials proposed, and r²SCAN+rVV10, optB88-vdW and RPBE are single points on those structures. optB88-vdW is close kin to rev-vdW-DF2, so their agreement shows little, and RPBE has no dispersion, so it binds large fragments too weakly. A star marks what is adsorbed. Each fragment is alone in its cell on a clean face, where a film that grows is crowded and rough. Energies are electronic, with no zero-point energy unless they say so. The slab is Ir96, with its lowest 64 atoms held, in a cell of 1.03 nm² by 30 Å, with a dipole correction. Its k-mesh is 2×2 shifted for structures and 3×3 shifted for energies, which are extrapolated from a Gaussian smearing of 0.2 eV. Each energy had a search for lower electronic states. rev-vdW-DF2's also tested for a magnet, and the other methods have spin only where it found one. Free molecules and solids were relaxed in rev-vdW-DF2 too, in cells and meshes of their own, and each method has one cutoff for them and the slab. Atoms count as bonded within 1.22 times the sum of their covalent radii plus 0.1 Å, and hollows of different stacking aren't told apart. Wavenumbers are with the slab held still, so by the reduced mass the stretch of a bond to one of its atoms is too low, by up to about half where that atom is much the lighter.", "search": "The learned potential PET-MAD relaxed 64 starts, which were made by docking it at random sites. It then tried 32 changes to the lowest. Another learned potential relaxed 96 more starts. DFT relaxed 6 of the proposed structures.", "known_errors": ["Against 9 binding energies of H, O and small molecules on Ru, Rh and Ir, derived from measurements, the mean absolute error was 0.33 eV (29% of the mean size) in rev-vdW-DF2, 0.49 (43%) in r²SCAN+rVV10, 0.33 (29%) in optB88-vdW and 0.29 (25%) in RPBE. In rev-vdW-DF2, all of them were too strong. RPBE's error is mostly that of NH₃ and two alkanes, which it binds too weakly or not at all. In rev-vdW-DF2, 7 differences between them of over 0.2 eV (0.61 on average) were 25% off, and 100% had the right sign. So rev-vdW-DF2 missed our pass mark (0.2 eV and 25%, with differences under 50% off and 85% right in sign). Trends between faces are barely tested. No measured case had a halogen, a precursor or a large ligand, or was on Mo or a compound.", "A random 75 early fragments were searched again, about three times as hard and from another seed. In rev-vdW-DF2 that found a state over 0.1 eV lower (3% of a mean formation energy) in 6 of them, by at most 0.8 eV. The larger ones among them had had about 50 to 65 starts on PET-MAD, where later ones have 112."], "adsorption_energy_eV": {"reaction": "Hacac(g) → Hacac*", "rev-vdW-DF2": -1.5, "r²SCAN+rVV10": -1.98, "optB88-vdW": -1.48, "RPBE": 0.29, "range": "2.27 eV, 173% of their mean size (0.50 eV without RPBE)", "signs": "differ, but only by RPBE's"}, "formation_energy_eV": {"reaction": "5 CH4(g) + 2 H2O(g) → Hacac* + 8 H2(g)", "rev-vdW-DF2": 3.8, "r²SCAN+rVV10": 4.04, "optB88-vdW": 3.75, "RPBE": 6.4, "range": "2.65 eV, 59% of their mean size (0.29 eV without RPBE)", "signs": "agree"}, "desorption": {"about": "Whole, by detailed balance with an ideal gas, assuming that every collision sticks with no barrier, on 15 sites a nm². It may react sooner. The adsorbate's atoms vibrate harmonically on a rigid slab, with imaginary modes and those under 50 cm⁻¹ raised to that, which understates the entropy of what is loosely bound.", "°C": [200, 300, 400], "rev-vdW-DF2_zero_point_change_on_adsorbing_eV": 0.02, "free_energy_of_adsorption_at_10_Pa_eV": {"rev-vdW-DF2": [0.0, 0.3, 0.6], "r²SCAN+rVV10": [-0.49, -0.18, 0.12], "optB88-vdW": [0.02, 0.32, 0.62]}, "log10_rate_constant_per_s": {"rev-vdW-DF2": [3.9, 6.5, 8.3], "r²SCAN+rVV10": [-1.3, 2.2, 4.7], "optB88-vdW": [4.1, 6.7, 8.5], "range": [5.4, 4.5, 3.8]}, "unbound_at_this_structure_or_too_weakly_bound_for_a_rate_in": ["RPBE"]}, "in_rev-vdW-DF2": {"bonded": "O to 1 Ir (×2); C to 1 Ir (×2)", "bonds_to_the_slab_Å": {"O6–Ir(s)": [2.12], "C7–Ir(s)": [2.15], "C9–Ir(s)": [2.12], "O14–Ir(s)": [2.25]}, "own_bonds_Å": {"C1–C5": 1.5, "C5–O6": 1.27, "C5–C7": 1.46, "C7–C9": 1.53, "C9–C10": 1.52, "C9–O14": 1.49}, "bader_charge_e": -0.27, "bader_charges_e": {"C1": 0.01, "C5": 0.8, "O6": -1.07, "C7": -0.1, "C9": 0.28, "C10": 0.02, "O14": -0.98}, "work_function_eV": {"clean": 5.75, "with_it": 4.43}, "d_band_centre_of_the_bonded_atoms_when_clean_eV": -2.13, "largest_move_of_a_slab_atom_Å": 0.11, "wavenumbers_cm-1": "44 97 114 122 141 207 237 248 276 295 313 390 439 508 520 590 629 667 740 838 918 968 973 991 1031 1054 1058 1182 1238 1314 1342 1346 1395 1412 1421 1429 1487 2905 2938 2979 2988 2992 3027 3057 3374", "poses_and_their_eV_above_it_on_the_structures_mesh": [["O to 1 Ir (×2); C to 1 Ir (×2)", 0.0], ["C to 1 Ir (×2); O to 1 Ir", 0.0], ["C to 1 Ir (×3); O to 1 Ir", 0.01], ["C to 1 Ir (×2); O to 1 Ir", 0.03], ["O to 1 Ir (×2); C to 1 Ir (×2)", 0.17]], "structure_Å": "C1 0.00 0.00 3.76; H2 -0.30 -0.55 4.66; H3 0.90 0.60 3.96; H4 -0.84 0.67 3.50; C5 0.23 -0.95 2.63; O6 1.40 -1.01 2.15; C7 -0.87 -1.77 2.14; H8 -1.79 -1.59 2.72; C9 -0.58 -3.27 2.06; C10 0.26 -3.87 3.17; H11 1.28 -3.47 3.14; H12 -0.18 -3.64 4.16; H13 0.33 -4.96 3.06; O14 -1.95 -3.83 2.16; H15 -1.87 -4.82 2.19; Ir(s) 1.56 -1.28 0.05; Ir(s) -1.21 -1.24 0.09; Ir(s) 0.13 -3.65 0.11; Ir(s) -2.61 -3.65 0.02"}, "run_times": ["a search for a fragment's poses with the learned potential PET-MAD (111 atoms): 341 s on 16 vCPUs (AMD EPYC).", "relaxations with a learned potential, and not DFT (111 atoms): 17 s on one shared H100.", "rev-vdW-DF2 relaxation of a slab, 7 runs (96 to 111 atoms): 58 to 291 s each on 16 vCPUs (AMD EPYC, Intel Xeon).", "rev-vdW-DF2 single point on a slab, with a search for lower electronic states, 4 runs (96 to 111 atoms): 37 to 468 s each on 16 vCPUs (AMD EPYC).", "r²SCAN+rVV10 single point on a slab, with a search for lower electronic states, 2 runs (96 to 111 atoms): 227 to 276 s each on 16 vCPUs (AMD EPYC).", "optB88-vdW single point on a slab, with a search for lower electronic states, 2 runs (96 to 111 atoms): 70 to 93 s each on 16 vCPUs (AMD EPYC).", "RPBE single point on a slab, with a search for lower electronic states, 2 runs (96 to 111 atoms): 52 to 55 s each on 16 vCPUs (AMD EPYC).", "rev-vdW-DF2 force constants of an adsorbate by finite differences in the DFT code, 3 runs (111 atoms): 689 to 741 s each on 16 vCPUs (AMD EPYC)."]}